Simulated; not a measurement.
{"formula": "C14H12BrNO", "space_group": "P-1", "property": "band gap", "method": {"name": "HSE06, without phonons or spin–orbit coupling, but for the values that name the coupling", "program": "dft", "known_error": ""}, "notes": ["Coordinates of k are in the reciprocal axes of the conventional cell."], "structure": {"cell": {"a": 5.601, "b": 7.244, "c": 14.146, "alpha": 99.37, "beta": 91.84, "gamma": 95.56}, "sites": [["C", "2i", 0.0021, 0.266, 0.0785], ["C", "2i", 0.0292, 0.7936, 0.3028], ["C", "2i", 0.0302, 0.7164, 0.7493], ["C", "2i", 0.0549, 0.2581, 0.9061], ["C", "2i", 0.0764, 0.8104, 0.4008], ["C", "2i", 0.101, 0.3171, 0.1731], ["C", "2i", 0.0999, 0.2511, 0.5409], ["C", "2i", 0.1963, 0.2848, 0.7379], ["C", "2i", 0.2357, 0.8195, 0.9351], ["C", "2i", 0.2533, 0.3099, 0.8422], ["C", "2i", 0.2636, 0.8032, 0.7647], ["C", "2i", 0.3248, 0.3283, 0.581], ["C", "2i", 0.3664, 0.855, 0.8568], ["C", "2i", 0.3727, 0.3443, 0.6788], ["H", "2i", -0.002, 0.1067, 0.8843], ["H", "2i", 0.0486, 0.3277, 0.3226], ["H", "2i", 0.1015, 0.6681, 0.1083], ["H", "2i", 0.0607, 0.2365, 0.4644], ["H", "2i", 0.169, 0.842, 0.2588], ["H", "2i", 0.2509, 0.8717, 0.4323], ["H", "2i", 0.2827, 0.3858, 0.1841], ["H", "2i", 0.306, 0.3692, 0.0179], ["H", "2i", 0.321, 0.8562, 1.0064], ["H", "2i", 0.4632, 0.375, 0.5359], ["H", "2i", 0.4526, 0.5968, 0.2894], ["H", "2i", 0.4506, 0.0795, 0.132], ["O", "2i", 0.4538, 0.3717, 0.8772], ["N", "2i", 0.139, 0.3009, 0.0042], ["Br", "2i", 0.4435, 0.8462, 0.657]], "relaxed_in": "r²SCAN+rVV10", "starting_structure": "a measured one from the Crystallography Open Database"}, "values": {"band_gap_eV": 2.79, "gap_type": "direct", "valence_top_at": "zone-boundary point k = (0.5, −0.5, 0.5)", "conduction_bottom_at": "zone-boundary point k = (0.5, −0.5, 0.5)", "least_direct_gap_eV": 2.79, "band_gap_with_spin_orbit_eV": 2.79}, "ground_state": {"method": "r²SCAN+rVV10", "program": "dft", "energy_above_hull_meV_per_atom": 232, "band_gap_eV": 2.01, "magnetic_order": "none"}, "notes_on_the_results": {"notes": ["The valence bands are as high at the zone-boundary point k = (0.5, 0, −0.5), to within 0.01 eV.", "Spin–orbit coupling doesn't change the gap in r²SCAN on this structure, and so is taken not to change HSE06's.", "The remaining notes are on the crystal's structure and ground state.", "Its volume ends 7% smaller than in the measured structure from which it began. The calculation leaves out thermal and zero-point expansion."]}, "run_times": {"this_property": ["HSE06 single point with band energies (58 atoms, 24 k-points, bands at 4 k-points): 31 s on 32 vCPUs (Intel Xeon).", "r²SCAN single point, 2 runs (58 atoms): 10 s (24 k-points) and 19 s (80 k-points) on 16 vCPUs.", "r²SCAN single point with band energies, 2 runs (58 atoms, 24 k-points): 14 s (bands at 23 k-points) and 17 s (bands at 54 k-points) on 16 vCPUs (AMD EPYC).", "r²SCAN+SOC single point with band energies (58 atoms, 24 k-points, with a search for the band edges over many further k-points): 23 s on 16 vCPUs (AMD EPYC).", "Together these used 39 vCPU-minutes.", "Of these, the runs added for a study of the band edges with spin–orbit coupling (methods run: r²SCAN, r²SCAN+SOC) used 22 vCPU-minutes.", "A calculation may also rest on runs that weren't added for it."]}}